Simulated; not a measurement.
{"formula": "Bi3AlSe6", "space_group": "Cmc2_1", "property": "orbital make-up of the electronic states", "method": {"name": "r²SCAN+rVV10, with Löwdin's projections of the states", "program": "our DFT code", "known_error": "In our tests on 61 crystals, our DFT code and VASP agreed within 0.05 eV on a centre and 1 point on a share nine times in ten, but another choice of orbitals often changes a share by 10 to 60% of itself, and typically moves a centre by 0.1 eV, or by 0.3 for an early metal's d and 0.7 for a metal's p."}, "notes": ["Our DFT code projects the states on free atoms' orbitals, made orthogonal by Löwdin's method, and our own script averages over energy, so counts and shares are approximate.", "A shell's centre is the mean energy of the middle 80% of its filled states, over all its element's atoms, and its marks are the means around their 10% and 90% points. Its count includes its share of the bonds, so a formally empty shell has one too.", "Energies are from the valence-band top, and states are counted down to −17 eV. A shell may have gaps between its marks, so its centre is a mean and needn't be a level. Weight in a distant band can pull a mark far out, and the centre too.", "The shares of the highest filled and the lowest empty state are means over any states that are degenerate with them. Those within 0.3 eV can differ, since a flatter band nearby can outweigh that state.", "The rest of the states lies in shells that aren't named, such as most elements' outer s, or in no orbital, as between the atoms.", "These states are calculated without spin–orbit coupling, which would split Bi 6p and Se 4p.", "The remaining notes are on the crystal's structure and ground state.", "Without spin–orbit coupling, the gap in r²SCAN+rVV10 of a compound of Pb, Bi or Po can be far wider than the real one, as it is in PbTe and Bi₂Te₃.", "With spin–orbit coupling a gap in r²SCAN+rVV10 is usually too narrow, so it needn't be nearer the real one than the gap without."], "caution": "The crystal's structure or ground state is in some doubt; see the notes after the results.", "structure": {"cell": {"a": 11.452, "b": 14.166, "c": 6.831}, "sites": [["Bi", "4a", 0, 0.1013, 0], ["Bi", "8b", 0.1845, 0.3983, 0.0919], ["Al", "4a", 0, 0.3009, 0.6327], ["Se", "4a", 0, 0.2792, 0.2896], ["Se", "4a", 0, 0.4555, 0.7748], ["Se", "8b", 0.1622, 0.0309, 0.2984], ["Se", "8b", 0.165, 0.234, 0.8008]], "relaxed_in": "r²SCAN+rVV10", "starting_structure": "a calculated one from the Alexandria database"}, "values": {"filled_shells": {"Bi 6s": {"electrons_per_atom": 2.0, "centre_eV": -10.15, "lower_mark_eV": -13.3, "upper_mark_eV": -3.8}, "Bi 6p": {"electrons_per_atom": 2.2, "centre_eV": null, "lower_mark_eV": null, "upper_mark_eV": -1.6}, "Al 3p": {"electrons_per_atom": 1.7, "centre_eV": null, "lower_mark_eV": null, "upper_mark_eV": -1.5}, "Se 4p": {"electrons_per_atom": 4.6, "centre_eV": -2.11, "lower_mark_eV": -4.7, "upper_mark_eV": -0.4}}, "shares_within_0.3_eV_of_the_valence_band_top_percent": {"Se 4p": 90, "Bi 6s": 6, "Bi 6p": 2, "the rest": 2}, "shares_within_0.3_eV_of_the_conduction_band_bottom_percent": {"Bi 6p": 65, "Se 4p": 16, "Al 3p": 2, "the rest": 16}, "shares_of_the_highest_filled_state_percent": {"Se 4p": 95, "Bi 6s": 2, "Bi 6p": 2, "the rest": 1}, "shares_of_the_lowest_empty_state_percent": {"Bi 6p": 67, "Se 4p": 10, "Al 3p": 3, "Bi 6s": 1, "the rest": 19}}, "ground_state": {"method": "r²SCAN+rVV10", "program": "our DFT code", "energy_above_hull_meV_per_atom": 59, "magnetic_order": "none"}, "notes_on_the_results": {"notes": ["Part of Bi 6p lies far down, among the s bands, which pull its lower mark down to −10.4 eV, and can pull its centre too, which comes out at −3.69 eV, so neither is given as a value.", "Part of Al 3p lies far down, among the s bands, which pull its lower mark down to −13.0 eV, and can pull its centre too, which comes out at −6.05 eV, so neither is given as a value.", "The remaining notes are on the crystal's structure and ground state.", "The ground state's band edges weren't searched for again with spin–orbit coupling, so its gap with that may be too wide."]}, "run_times": {"this_property": ["Our DFT code, r²SCAN+rVV10 single point with density of states (20 atoms, 36 k-points, 392-point k-mesh for the density of states): 2.1 min on 16 vCPUs (AMD EPYC)."]}}